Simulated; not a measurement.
{"formula": "Y3ScO6", "space_group": "Ia-3", "property": "point defect", "of": {"defect": "O vacancy"}, "method": {"name": "HSE06 supercell at one k-point, with the atoms held where r²SCAN left them after a search in PBEsol, and corrected for its size", "program": "VASP 6.6.1, with our DFT code for the band gap and the permittivities, and pydefect 0.10.1 for the correction", "known_error": "Seven anion vacancies' levels were 0.5 eV from measured ones on average."}, "notes": ["Charges from +2 to −2 were calculated, in a supercell of 80 atoms whose images lie 10.4 Å apart. There, at one mean-value k-point, away from Γ, VASP relaxed eleven defect structures with PBEsol, and then, with r²SCAN, the best at each charge that the defect held. A relaxation stops, often at its first step in the second functional, once it is predicted to gain under 4 meV more in the first or 8 meV in the second, and that gain is counted. One that runs out of steps may have up to 50 meV left. The size correction (after Kumagai and Oba) uses a static permittivity of 14.5.", "The remaining notes are on the crystal's structure and ground state.", "The gap in r²SCAN is typically 20 to 30% too narrow, by our tests."], "caution": "Some of these results are doubtful; see the notes after them.", "values": {"host_band_gap_eV": 5.37, "stable_charges": [2, 1, 0, -1], "transition_levels": [{"charges": "+2/+1", "above_valence_band_eV": 3.12, "below_conduction_band_eV": 2.25}, {"charges": "+1/0", "above_valence_band_eV": 4.17, "below_conduction_band_eV": 1.2}, {"charges": "0/-1", "above_valence_band_eV": 5.11, "below_conduction_band_eV": 0.26}]}, "structure": {"cell": {"a": 10.421}, "sites": [["Y", "24d", 0.2856, 0, 0.25], ["Sc", "8a", 0, 0, 0], ["O", "48e", 0.0921, 0.1357, 0.6277]], "relaxed_in": "r²SCAN", "starting_structure": "an ordered model of a disordered alloy, made by putting other elements into a structure from the Materials Project or the Crystallography Open Database and relaxing it with the learned potential PET-OMat"}, "ground_state": {"method": "r²SCAN", "program": "our DFT code", "energy_above_hull_meV_per_atom": 29, "magnetic_order": "none"}, "notes_on_the_results": {"notes": ["VASP then ran HSE06 on five of the defect's structures and on the perfect cell, with the atoms held. Those are the states that were stable in r²SCAN or might become so, and the hybrid hasn't tested any other charge. The valence-band top is the perfect cell's highest level, moved by r²SCAN's step from its k-point to the true top, and the gap of 5.4 eV is HSE06's by our DFT code.", "As the Fermi level rises through the gap, the defect's charge goes from +2 to +1, then 0, then −1. (+2/+1) lies 3.12 eV above the valence-band top and 2.25 eV below the conduction-band bottom. (+1/0) lies 4.17 eV above the valence-band top and 1.20 eV below the conduction-band bottom. (0/−1) lies 5.11 eV above the valence-band top and 0.26 eV below the conduction-band bottom.", "Counting from the valence-band top, the study from r²SCAN's energies, in the same gap, has (+2/+1) at 3.05 eV; (+1/0) at 4.16 eV; (0/−1) at 4.98 eV; (−1/−2) at 5.31 eV.", "At a charge of +2, its nearest Sc (at first 2.17 Å away) moves about 0.3 Å outwards, and its 3 nearest Y (at first 2.25 to 2.29 Å away) move about 0.2 Å outwards. At a charge of +1, with one unpaired electron and 78% of the atoms' spin on three Y and one Sc, its nearest Sc (at first 2.17 Å away) moves about 0.2 Å outwards, and its 3 nearest Y (at first 2.25 to 2.29 Å away) move about 0.1 Å outwards. At a charge of 0, its nearest Sc (at first 2.17 Å away) moves about 0.1 Å outwards, and its 3 nearest Y (at first 2.25 to 2.29 Å away) move about 0.05 Å outwards. At a charge of −1, with one unpaired electron and 54% of the atoms' spin on two Y and one Sc, its nearest Sc (at first 2.17 Å away) moves about 0.05 Å outwards, and its 3 nearest Y (at first 2.25 to 2.29 Å away) move by under 0.05 Å on average.", "HSE06 often makes so wide a gap too narrow, by a few tenths of an eV or, in the widest, by over 2 eV, so levels may lie further from one edge or both than is given, and one just inside the true gap may be missed.", "The remaining notes are on the crystal's structure and ground state.", "The crystal lies 29 meV per atom above another structure of this formula, one built by analogy with a form of Ho₃ScO₆, in space group R-3."]}, "run_times": {"this_property": ["Our DFT code, r²SCAN single point (40 atoms, 3×3×3 k-mesh): 14 s on 4 vCPUs (Intel Xeon).", "Our DFT code, HSE06 single point with band energies (40 atoms, 2×2×2 k-mesh, bands at 1 k-point): 62 s on 16 vCPUs (AMD EPYC).", "Our DFT code, r²SCAN single point with band energies (40 atoms, 32 k-points, bands at 4 k-points): 19 s on 4 vCPUs (Intel Xeon).", "Our DFT code, r²SCAN DFPT Γ-point phonons, permittivity and Born charges with their ground state (40 atoms, 3×3×3 k-mesh, further k-points of its own for the field's response): 97 s on 16 vCPUs (AMD EPYC).", "pydefect, finite-size charge corrections, 18 runs: 2 to 3 s each on 4 vCPUs, summing to 45 s.", "Its runs, timed or not, include those on the perfect crystal, and the semilocal search for the defect's structures."]}}